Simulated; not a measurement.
{"formula": "Co2MnGe", "space_group": "Fm-3m", "property": "a structure, formation energy and energy above competing phases from up to four learned potentials", "method": {"name": "a look by learned potentials, starting from the crystal as relaxed in r²SCAN", "program": "UPET 0.3.1; MACE 0.3.16; ASE 3.30", "run_in": "the learned potential PET-OMATPES", "as_run": ["Learned potentials relaxed the crystal again, with its symmetry kept, so the structure and all values here come from their relaxations and not from DFT's. They give no moments and no gap. This is PET-OMATPES's structure."], "in_general": "Up to four learned potentials, and not DFT, relax the crystal, its elements and its likeliest competing phases: PET-MAD 1.6 and PET-OMATPES, which learned r²SCAN, and PET-OMat and MACE-MPA-0, which learned PBE. The first that suits it gives the values. None has dispersion or tells magnetic orders apart. For nine in ten dense, nonmagnetic crystals, volume was within 1% of r²SCAN's, and energy above competing phases within 25 meV per atom. ASE relaxes each structure, and our own scripts compare their energies. A gas is taken as a solid, with a fixed correction to r²SCAN's gas in the potentials that learned that functional."}, "notes": ["potential | learned from | space group | volume (Å³ per atom) | formation energy (eV per atom) | height above the lowest mixture (meV per atom)", "Fixed settings of the potentials' relaxations of a crystal and its competing phases, unless a run says otherwise: BFGS moves the atoms and the cell together, in steps of up to 0.15 Å, until the forces are under 0.003 eV/Å or ten energies in a row lie within 0.04 meV per atom. It stops after 300 steps, or fewer in a cell of over 20 atoms, and has then settled only if its energy moved by under 2 meV per atom in the last fifth of those steps."], "caution": "Some of these results are doubtful; see the notes after them.", "structure": {"cell": {"a": 5.685}, "sites": [["Co", "8c", 0.25, 0.25, 0.25], ["Mn", "4a", 0, 0, 0], ["Ge", "4b", 0.5, 0.5, 0.5]], "relaxed_in": "r²SCAN", "starting_structure": "a calculated one from the Materials Project"}, "values": {"volume_in_a_learned_potential_at_its_own_relaxed_structure_in_Å³_per_atom": 11.48, "formation_energy_in_a_learned_potential_at_its_own_relaxed_structures_in_eV_per_atom": -0.336, "energy_above_competing_phases_in_a_learned_potential_at_its_own_relaxed_structures_in_meV_per_atom": -45}, "notes_on_the_results": {"notes": ["Learned potentials relaxed the crystal again, with its symmetry kept, so the structure and all values here come from their relaxations and not from DFT's. They give no moments and no gap. This is PET-OMATPES's structure.", "Relaxed Co₂MnGe: space group Fm-3m, 4 atoms in the primitive cell, 11.48 Å³ per atom, 8.88 g/cm³", "{\"group\": \"Fm-3m\", \"cell\": {\"a\": 5.684}, \"sites\": [[\"Co\", \"8c\", 0.25, 0.25, 0.25], [\"Mn\", \"4a\", 0, 0, 0], [\"Ge\", \"4b\", 0.5, 0.5, 0.5]]}", "Neighbours: Co has 4 Mn at 2.46 Å, 4 Ge at 2.46 Å and 6 Co at 2.84 Å. Mn has 8 Co at 2.46 Å and 6 Ge at 2.84 Å. Ge has 8 Co at 2.46 Å and 6 Mn at 2.84 Å.", "PET-OMATPES | r²SCAN | Fm-3m | 11.48 | −0.336 | −45", "PET-OMat | PBE | Fm-3m | 11.79 | −0.249 | −50", "MACE-MPA-0 | PBE | Fm-3m | 11.80 | −0.238 | −51", "Each potential's energies are on its own scale. It relaxed the elements too, and the listed phases that were likeliest to compete: 7 compounds of other formulas. In PET-OMATPES the energy above these competing phases is −45 meV per atom, which is the height above the mixture.", "PET-MAD is left out, since it learned from calculations without spin. Given the above, the following numbers count as no result, and can be far off. PET-MAD gave a volume of 10.92 Å³ per atom, a formation energy of 0.067 eV per atom and a height of 136 meV per atom above the lowest mixture.", "In PET-OMATPES and PET-OMat, the lowest mixture is 62% Mn₄Co₁₁Ge₅ (from the Materials Project, space group R-3m), 19% Mn₂Co₃Ge (structure by analogy, space group P-3m1) and 19% MnCoGe (structure by analogy, space group Ima2), by atoms. In MACE-MPA-0, it is 62% Mn₄Co₁₁Ge₅ (from the Materials Project, space group R-3m), 19% Mn₂Co₃Ge (structure by analogy, space group P-3m1) and 19% MnCoGe (from the Materials Project, space group Pnma), by atoms. In PET-MAD, it is 75% MnCoGe (from the Materials Project, space group Pnma) and 25% elemental Co (space group P6_3/mmc), by atoms.", "In our tests against r²SCAN, PET-OMATPES's formation energies were typically 0.05 eV too low for each Mn (with a scatter of 0.07) and 0.1 eV too low for each Co (with a scatter of 0.1).", "Relaxing the crystal took 3 steps in PET-OMATPES (from PET-OMat's result), 3 steps in PET-OMat and 3 steps in MACE-MPA-0."], "on_the_method": {"caveats": ["In our tests against r²SCAN, PET-OMATPES's formation energies were typically 0.05 eV too low for each Mn (with a scatter of 0.07) and 0.1 eV too low for each Co (with a scatter of 0.1)."]}}, "run_times": {"this_calculation": ["The learned potentials MACE-MPA-0, PET-MAD, PET-OMat and PET-OMATPES, relaxation in each, 13 runs: from 15 s (2 atoms) to 39 s (20 atoms) on 4 vCPUs, summing to 6.4 min."]}}